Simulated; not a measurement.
{"formula": "MnGa2S4", "space_group": "P-42m", "property": "magnetic ground state among collinear orders", "method": {"name": "r²SCAN", "program": "dft", "known_error": "On insulators without a U in our tests, it told rightly whether a magnet has a net moment or is an antiferromagnet in 124 of 135, missed measured ordered moments by 0.4 μB on average, and gave an order to 9 of 22 that really have none. Its competing phases and elements may have used any of our builds. Put on one zero, their energies agreed within 0.13 meV per atom in nine of ten, but about one magnetic run in fifty ended in another state."}, "notes": ["The moments are spins alone, and a site's is that within a sphere whose radius is about 0.4 of its atom's shortest bond."], "caution": "Some of these results are doubtful; see the notes after them.", "structure": {"cell": {"a": 5.189, "c": 5.627}, "sites": [["Mn", "1a", 0, 0, 0], ["Ga", "2f", 0.5, 0, 0.5], ["S", "4n", 0.2627, 0.2627, 0.2559]], "relaxed_in": "r²SCAN", "starting_structure": "a calculated one from the Alexandria database"}, "values": {"magnetic_order": "antiferromagnetic", "kind_of_order_is_decided_in_this_method": true, "net_moment_μB_per_formula_unit": 0.0, "site_moments_μB": {"Mn": [4.17, -4.17]}, "list_of_orders": [{"order": "the ground state's order (spins opposed in all of the Mn–Mn pairs at 5.19 Å and none at 5.63 Å)", "energy_meV_per_magnetic_atom": -13.5}, {"order": "spins opposed in none of the Mn–Mn pairs at 5.19 Å and all at 5.63 Å", "energy_meV_per_magnetic_atom": -10.9}, {"order": "spins opposed in half of the Mn–Mn pairs at 5.19 Å and all at 5.63 Å", "energy_meV_per_magnetic_atom": -10.3}, {"order": "spins opposed in half of the Mn–Mn pairs at 5.19 Å and none at 5.63 Å", "energy_meV_per_magnetic_atom": -8.4}, {"order": "parallel spins", "energy_meV_per_magnetic_atom": 0}]}, "ground_state": {"method": "r²SCAN", "program": "dft", "energy_above_hull_meV_per_atom": 10}, "notes_on_the_results": {"notes": ["By their coarse meshes of k-points, the list's energies can be several meV off.", "The crystal lies 10 meV per atom above another structure of this formula, one from the Materials Project in space group I-4.", "Spins are opposed in all of the Mn–Mn pairs at 5.19 Å and in none at 5.63 Å. The spins form alternating (110) layers, 3.7 Å apart.", "This is the lowest state found from six collinear starts. The list's distances and energies, per Mn, are from rougher runs with fewer k-points, on the structure relaxed from parallel spins. With the full k-points, and relaxed only where that promised a gain, this state lies 13.5 meV per Mn below parallel spins. Relaxing this order promised next to no gain, so its structure is the one to which the parallel start relaxed. The list leaves out further states, from −5.8 up.", "Without a U, the gap in r²SCAN of a compound with moments on an open d shell can be several times too narrow."]}}